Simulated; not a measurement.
{"formula": "La15Y4In", "space_group": "P4/mmm", "property": "orbital make-up of the electronic states", "method": {"name": "r²SCAN, with Löwdin's projections of the states", "program": "our DFT code", "known_error": "In our tests on 61 crystals, our DFT code and VASP agreed within 0.05 eV on a centre and 1 point on a share nine times in ten, but another choice of orbitals often changes a share by 10 to 60% of itself, and typically moves a centre by 0.1 eV, or by 0.3 for an early metal's d and 0.7 for a metal's p."}, "notes": ["Our DFT code projects the states on free atoms' orbitals, made orthogonal by Löwdin's method, and our own script averages over energy, so counts and shares are approximate.", "The remaining notes are on the crystal's structure and ground state.", "r²SCAN can give a metal moments that are too large, or that the real one lacks, and can choose the wrong order."], "values": {"filled_shells": null, "shares_at_the_fermi_level_percent": null}, "structure": {"cell": {"a": 5.265, "c": 26.111}, "sites": [["La", "1a", 0, 0, 0], ["La", "2e", 0, 0.5, 0.5], ["La", "2g", 0, 0, 0.1976], ["La", "2g", 0, 0, 0.3991], ["La", "4i", 0, 0.5, 0.0963], ["La", "4i", 0, 0.5, 0.2984], ["Y", "2h", 0.5, 0.5, 0.1994], ["Y", "2h", 0.5, 0.5, 0.3994], ["In", "1c", 0.5, 0.5, 0]], "relaxed_in": "r²SCAN", "starting_structure": "a calculated one from the Alexandria database"}, "ground_state": {"method": "r²SCAN", "program": "our DFT code", "energy_above_hull_meV_per_atom": 15, "magnetic_order": "antiferromagnetic"}, "notes_on_the_results": {"notes": ["A run for this analysis departs from the ground state's: a moment differs by 0.40 μB. So one of the two isn't converged, or they are in different states. For that reason its figures, which follow, don't count as the crystal's values. Filled states per atom, of the shells that this analysis covers, with their centre, and in brackets their mean energies around the 10% and the 90% mark: La 5d, 2.4 electrons at −0.86 eV (−1.84 to −0.18); La 4f, 0.1 electrons at −0.53 eV (−1.35 to −0.08); Y 4d, 1.7 electrons at −0.75 eV (−1.47 to −0.15); In 5s, 1.2 electrons at −5.13 eV (−5.40 to −4.26); In 5p, 2.1 electrons at −1.22 eV (−2.04 to −0.33). Energies are from the Fermi level, and states are counted down to −12 eV, or −17 for La 5d, Y 4d, In 5s and In 5p. A shell may have gaps between its marks, and a little weight in a distant band can pull either one far out. The d shells of La and Y are wide enough to take in part of their neighbours' states, so their counts can be too high. The f shell of La is empty in the free atom, so what is counted in it is mixed in from other states, and depends much on the projection.", "A run for this analysis departs from the ground state's: a moment differs by 0.40 μB. So one of the two isn't converged, or they are in different states. For that reason its figures, which follow, don't count as the crystal's values. States at the Fermi level, per eV and per atom of each element: La 5d 0.898, La 4f 0.089, Y 4d 0.831, In 5s 0.032 and In 5p 0.508. So the states there are 66% La 5d, 7% La 4f, 16% Y 4d, 2% In 5p and 9% in other orbitals. The d shells of La and Y are wide enough to take in part of their neighbours' states, so their shares can be too high. The f shell of La is empty in the free atom, so its share depends much on the projection. All the states, of both spins, per eV and atom: 1.020 at the Fermi level. Below it they average 1.485 over 0.3 eV and 1.496 over 1.5 eV, and above it 1.341 and 1.665. Within 1.5 eV of the Fermi level, and averaged over about 0.1 eV, that density is highest (2.11) at +1.00 eV. It is lowest (1.02) at the Fermi level."]}, "run_times": {"this_property": ["Our DFT code, r²SCAN single point with density of states, 2 runs (40 atoms, 147 k-points, 507-point k-mesh for the density of states, spin-polarised): 20 to 22 min each on 16 vCPUs (AMD EPYC).", "Our DFT code, r²SCAN single point with density of states, 2 runs (40 atoms, 300 k-points, 507-point k-mesh for the density of states, spin-polarised): 72 to 80 min each on 32 vCPUs (Intel Xeon).", "Together these used 92 vCPU-hours."]}}